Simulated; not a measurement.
{"formula": "VOF", "space_group": "C2", "property": "orbital make-up of the electronic states", "method": {"name": "r²SCAN+U (U = 1 eV on V), with Löwdin's projections of the states", "program": "our DFT code", "known_error": "In our tests on eleven compounds of Cr to Ni, VASP's U, which acts on other orbitals than our DFT code's, gave the d states 1 to 9 points more of the valence edge, in one made the lowest empty state another band's, and moved the d states' centre up by up to 0.4 eV and the anion's p down by up to 0.6 in the five where those were compared, while another choice of orbitals often changes a share by 10 to 60% of itself."}, "notes": ["Our DFT code projects the states on free atoms' orbitals, made orthogonal by Löwdin's method, and our own script averages over energy, so counts and shares are approximate.", "A shell's centre is the mean energy of the middle 80% of its filled states, over all its element's atoms, and its marks are the means around their 10% and 90% points. Its count includes its share of the bonds, so a formally empty shell has one too.", "What a shell has below the lowest energy that is counted, as in the 2s bands of N, O and F, is left out, so its count can be short.", "Energies are from the valence-band top, and states are counted down to −12 eV. A shell may have gaps between its marks, so its centre is a mean and needn't be a level. Weight in a distant band can pull a mark far out, and the centre too.", "The U lowers the filled states of the shell that it acts on and raises the empty ones, so these figures depend on its size.", "The shares of the highest filled and the lowest empty state are means over any states that are degenerate with them. Those within 0.3 eV can differ, since a flatter band nearby can outweigh that state.", "The rest of the states lies in shells that aren't named, such as most elements' outer s, or in no orbital, as between the atoms. Most metals' empty p shells aren't projected on, so their neighbours' counts and shares take in part of that weight.", "The remaining notes are on the crystal's structure and ground state.", "In our tests on oxides, the gap in r²SCAN with a U missed measured ones by 0.5 eV on average, and was about as often too wide as too narrow.", "r²SCAN+U can choose the wrong magnetic order, or give one to a crystal that really has none."], "caution": "The crystal's structure or ground state is in some doubt; see the notes after the results.", "structure": {"cell": {"a": 6.538, "b": 6.564, "c": 12.294, "beta": 90.05}, "sites": [["V", "2a", 0, 0, 0], ["V", "2b", 0, 0.0611, 0.5], ["V", "4c", 0.0009, 0.061, 0.2492], ["V", "4c", 0.03, 0.5223, 0.6254], ["V", "4c", 0.0303, 0.5311, 0.1247], ["O", "2a", 0, 0.7124, 0], ["O", "2b", 0, 0.3448, 0.5], ["O", "4c", 0.0014, 0.3474, 0.2492], ["O", "4c", 0.1818, 0.0298, 0.8755], ["O", "4c", 0.185, 0.0367, 0.3745], ["F", "2a", 0, 0.3212, 0], ["F", "2b", 0, 0.7381, 0.5], ["F", "4c", 0.0017, 0.74, 0.2499], ["F", "4c", 0.2098, 0.0291, 0.1249], ["F", "4c", 0.211, 0.0527, 0.6254]], "relaxed_in": "r²SCAN+U (U = 1 eV on V)", "starting_structure": "a calculated one from the Alexandria database"}, "values": {"filled_shells": {"V 3d": {"electrons_per_atom": 3.1, "centre_eV": -2.49, "lower_mark_eV": -6.7, "upper_mark_eV": -0.4}, "O 2p": {"electrons_per_atom": 5.0, "centre_eV": -4.27, "lower_mark_eV": -6.0, "upper_mark_eV": -2.6}, "F 2p": {"electrons_per_atom": 5.6, "centre_eV": -6.55, "lower_mark_eV": -7.6, "upper_mark_eV": -4.8}}, "shares_within_0.3_eV_of_the_valence_band_top_percent": {"V 3d": 76, "O 2p": 19, "F 2p": 3, "the rest": 2}, "shares_within_0.3_eV_of_the_conduction_band_bottom_percent": {"V 3d": 93, "O 2p": 5, "F 2p": 2, "the rest": 1}, "shares_of_the_highest_filled_state_percent": {"V 3d": 76, "O 2p": 19, "F 2p": 4, "the rest": 1}, "shares_of_the_lowest_empty_state_percent": {"V 3d": 98, "F 2p": 1}, "other_spins_edge_below_the_valence_band_top_eV": 2.32, "other_spins_edge_above_the_conduction_band_bottom_eV": 1.43, "top_and_bottom_have_opposite_spins": false}, "ground_state": {"method": "r²SCAN+U", "program": "our DFT code", "energy_above_hull_meV_per_atom": 7, "magnetic_order": "ferromagnetic"}, "notes_on_the_results": {"notes": ["The remaining notes are on the crystal's structure and ground state.", "The crystal lies 7 meV per atom above another structure of this formula, one from our own calculations in space group Pmn2_1.", "The electrons with a U may settle in several states, and this is the lowest that a search found in this cell."]}, "run_times": {"this_property": ["Our DFT code, r²SCAN+U single point with density of states (24 atoms, 147 k-points, 720-point k-mesh for the density of states, spin-polarised): 3.0 min on 16 vCPUs (AMD EPYC)."]}}